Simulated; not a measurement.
{"formula": "HgIn2Te4", "space_group": "I-42m", "property": "the band gap in LAK, TASK, mTASK or HLE17, semilocal stand-ins for a hybrid", "method": {"name": "a meta-GGA made for gaps, starting from the crystal as relaxed in r²SCAN+rVV10", "program": "VASP 6.6.1", "settings": {"functional": "HLE17"}, "run_in": "HLE17", "in_general": "Each meta-GGA is self-consistent on the ground state's structure and magnetic order, without spin–orbit coupling. In our tests against measured gaps, mean errors for s–p semiconductors and wide-gap insulators were: TASK +0.1 and −0.5 eV, mTASK +0.4 and +0.5, LAK −0.2 and −2.4, HLE17 −0.3 and −1.7, and r²SCAN −0.6 and −2.5. All were low for oxides with empty d shells, and TASK averaged −0.7 in oxides and fluorides. VASP gives the levels, and our own scripts find the band edges. Any check in GPAW calls Libxc through a wrapper of our own for LAK and HLE17, and makes some of its PAW files afresh.", "caveats": ["HLE17's authors scaled its exchange and correlation empirically, partly to match semiconductors' measured band gaps, and this crystal may have been among those used.", "Two orderings of Hg and In have been reported. This is the one in I-42m, and the one in I-4 is calculated apart."]}, "structure": {"cell": {"a": 6.217, "c": 12.663}, "sites": [["Hg", "2a", 0, 0, 0], ["In", "4d", 0, 0.5, 0.25], ["Te", "8i", 0.2794, 0.2794, 0.1131]], "relaxed_in": "r²SCAN+rVV10", "starting_structure": "a guess, made by ordering Hg and In as in a defect stannite, in the cell of an entry of the Crystallography Open Database"}, "values": {"band_gap_in_HLE17_in_eV": 0.86, "excess_of_the_least_direct_gap_over_the_band_gap_in_HLE17_in_eV": 0}, "notes_on_the_results": {"notes": ["Band gap in HLE17, by VASP, on the structure that r²SCAN+rVV10 gave: 0.86 eV, direct, at Γ.", "Band gap in r²SCAN+rVV10 itself, by our DFT code in the ground state: 0.86 eV, direct, at Γ."]}, "run_times": {"this_calculation": ["VASP, HLE17 ground state and band-edge search (7 atoms, 75 k-points): 3.6 min on 16 vCPUs (AMD EPYC)."]}}